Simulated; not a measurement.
{"formula": "TiVB4", "space_group": "Immm", "property": "optical response and colour of a metal", "method": {"name": "r²SCAN", "program": "dft", "known_error": "In our tests on 21 metals, its reflectance near 633 nm missed the measured one by 4 percentage points in the median, but by 19 to 28 in copper, TiN and AuAl₂, and in an earlier test by 38 in VN."}, "notes": ["The spectrum is that of independent particles, without local fields or spin–orbit coupling. The free electrons' damping isn't calculated, but taken as 0.1 eV. The transitions between bands are smeared by 0.1 eV, and their lifetimes, which would smooth peaks and dips, are left out.", "A reflectance is a flat surface's at normal incidence, and the colour is that of its mirror reflection in daylight. They and ε are means over polarisations. The film is free-standing and has that mean ε, and the sunlight is AM1.5G. The sphere is far smaller than the wavelength, and a value for a range is a mean over photon energy.", "The lowest plasmon is taken as the first energy at which ε₁ rises through zero with an ε₂ under 2, or under 5 if that zero is sharp. The strongest peak of energy loss can lie far higher. Over 8 eV ε₁ often grazes zero, so the plasmon can be many eV wide, and another zero could have counted. Its energy hasn't been tested against measurement."], "structure": {"cell": {"a": 3.007, "b": 5.201, "c": 6.228}, "sites": [["Ti", "2a", 0, 0, 0], ["V", "2c", 0.5, 0.5, 0], ["B", "8l", 0, 0.3336, 0.2491]], "relaxed_in": "r²SCAN", "starting_structure": "a calculated one from the Open Quantum Materials Database"}, "values": {"unscreened_plasma_energy_of_free_electrons_eV": 5.45, "least_unscreened_plasma_energy_over_polarisations_eV": 4.91, "polarisation_of_plasmon_and_onset": "along c", "lowest_plasmon_eV": 11.47, "interband_onset_eV": null, "reflectance_percent": {"450 nm": 51, "550 nm": 54, "633 nm": 56, "650 nm": 56}, "permittivity_at_633_nm": {"ε1": -0.06, "ε2": 23}, "interband_ε2": {"0.5 eV": 50, "0.75 eV": 33, "1 eV": 23, "1.25 eV": 22, "1.5 eV": 22, "2 eV": 22, "3 eV": 13, "5 eV": 9.3}, "plasmonic_quality_−ε1/ε2_at_633_nm": 0.0, "colour_CIELAB": {"L*": 79, "a*": 0, "b*": 3, "C*": 3}, "sunlight_absorbed_by_an_opaque_piece_percent": 41, "daylight_through_a_10_nm_film_percent": 22, "width_of_hyperbolic_range_eV": 0.0, "absorption_of_a_small_sphere_in_water_um2_per_um3": {"400 to 700 nm": 15, "700 to 1350 nm": 5.8}, "mean_interband_ε2_from_800_to_2500_nm": 28}, "ground_state": {"method": "r²SCAN", "program": "dft", "energy_above_hull_meV_per_atom": 6, "magnetic_order": "none"}, "notes_on_the_results": {"notes": ["The free electrons' plasma energy is 5.45 eV (4.9 along a, 5.6 along b and 5.8 along c). The plasmon is given for light polarised along c, where the crystal conducts best. That polarisation's ε₁ first rises through zero at 3.31 eV, but with an ε₂ of 12 that is too damped to count as a plasmon. The lowest zero that is sharp, or has little loss, is the plasmon at 11.47 eV.", "For light polarised along c, the ε₂ of the transitions between bands is already over 1 at 0.3 eV, the lowest energy that is looked at, so no onset is given. A clear window, in which it stays under 1 just above the plasmon, is looked for only where the plasmon lies under 5 eV.", "At 633 nm, by axis, ε is 1.9 + 22i along a, −0.59 + 23i along b and −1.5 + 23i along c. Depending on the polarisation, it reflects 54% along a, 57% along b and 57% along c, a contrast of 3 points.", "The absorption of a small sphere of it in water has no strong, clear peak between 0.5 and 5 eV, but rises to 49 μm² per μm³ by 5 eV. The sphere's plasmon needs ε₁ near −3.5 and a small ε₂.", "From 4.87 eV to 7.45 eV, ε₁ is negative for one polarisation and positive for another, and that is the widest of several such stretches. But to count as hyperbolic it has to be larger in size than ε₂ in both, and no such range is 0.05 eV wide. Within that stretch it comes nearest at 5.48 eV, where ε is 1.9 + 6.5i along a, 2.2 + 6.8i along b and −2.2 + 9.4i along c."]}, "run_times": {"this_property": ["r²SCAN single point with independent-particle optics (6 atoms, 1,215 k-points, 50 bands, k·p interpolation between the k-points): 46 s on 4 vCPUs (AMD EPYC)."]}}